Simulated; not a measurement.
{"formula": "PaCm4O10", "space_group": "I4/mmm", "property": "relaxed structure and formation energy", "method": {"name": "r²SCAN", "program": "dft", "known_error": "On compounds of Pa to Cm in our tests, with or without rVV10, it missed over 50 measured formation enthalpies by 0.07 to 0.08 eV per atom and 147 volumes by 2.2% on average."}, "notes": ["DFT took every step of the relaxation. No distortion of lower symmetry was looked for, except any that an order of spins or orbitals brings, so the crystal may be unstable against one.", "The values with spin–orbit coupling rest on a further run, with no atom moved and the spins started along c. All the others leave it out. With Pa to Cm we haven't tested the coupling's effect on the formation energy against measurement, and it can differ much between functionals and between programs.", "The hull is built from a list of measured and predicted phases of these elements, in the same method. Most of those were relaxed by a learned potential and then loosely by DFT, which in a few left the potential's cell as it was.", "In our tests the cohesive energies of Th to Cm missed by up to 1 eV per atom.", "The density takes Cm's mass number as 247.", "The states at the Fermi level are averaged over about 0.1 eV.", "A label such as Cm1 counts that element's sites, in the structure's order.", "Nearly all the compounds of Cm from which the hull is built are copies of like elements' compounds, so a missing competing phase is likelier than usual.", "Few compounds of Pa have been made, so a missing competing phase is likelier than usual.", "A partly filled 5f shell has several states in r²SCAN, and a calculation can end in one that is up to 0.1 eV per atom above the lowest, with another gap and another ranking of the magnetic orders.", "The moments on curium are the spins alone, without the orbital moment, which opposes the spin and is usually as large or larger. The real moments on curium, and their order, may be quite different, or they may vanish.", "r²SCAN can choose the wrong magnetic order in a metal."], "caution": "Some of these results are doubtful; see the notes after them.", "structure": {"cell": {"a": 3.828, "c": 27.337}, "sites": [["Pa", "2a", 0, 0, 0], ["Cm", "4e", 0, 0, 0.2004], ["Cm", "4e", 0, 0, 0.3979], ["O", "4d", 0, 0.5, 0.25], ["O", "8g", 0, 0.5, 0.0468], ["O", "8g", 0, 0.5, 0.1497]], "relaxed_in": "r²SCAN", "before_relaxation": {"source": "a guess, made by putting other elements into another crystal's structure, with its cell estimated from like compounds, by learned potentials and a fit to DFT's volumes", "space_group": "I4/mmm", "cell": {"a": 3.812, "c": 27.065}, "sites": [["Pa", "2a", 0, 0, 0], ["Cm", "4e", 0, 0, 0.2009], ["Cm", "4e", 0, 0, 0.3972], ["O", "4d", 0, 0.5, 0.25], ["O", "8g", 0, 0.5, 0.0469], ["O", "8g", 0, 0.5, 0.1493]]}}, "values": {"formation_energy_eV_per_atom": -3.368, "energy_above_hull_meV_per_atom": 12, "cohesive_energy_eV_per_atom": 6.7, "band_gap_eV": 0.0, "states_at_fermi_level_per_eV_per_atom": 0.39, "unenhanced_sommerfeld_coefficient_mJ_per_K2_per_mol_of_atoms": 0.93, "density_g_per_cm3": 11.44, "volume_Å3_per_atom": 13.35, "magnetic_order": "ferromagnetic", "kind_of_order_is_decided_in_this_method": false, "net_moment_μB_per_formula_unit": 25.0, "formation_energy_with_spin_orbit_eV_per_atom": -3.403, "band_gap_with_spin_orbit_eV": 0.0, "states_at_fermi_level_with_spin_orbit_per_eV_per_atom": 0.39, "dimensions_of_bonding": 3, "is_polar": false, "nearest_neighbours_Å": {"Pa–O": 2.3, "Cm–O": 2.31}, "neighbours": {"Pa": "8 O at 2.30 Å [PaO₈ cube]", "Cm1": "8 O (4 at 2.35 and 4 at 2.36 Å) [CmO₈ cube]", "Cm2": "8 O (4 at 2.31 and 4 at 2.44 Å) [CmO₈ cube]", "O1": "4 Cm at 2.35 Å", "O2": "2 Pa at 2.30 Å and 2 Cm at 2.44 Å", "O3": "4 Cm (2 at 2.31 and 2 at 2.36 Å)"}, "shortest_distances_of_other_pairs_Å": {"Cm–Cm": 3.81, "Pa–Pa": 3.83, "Pa–Cm": 3.89}, "lowest_mixture_of_other_formulas": [{"formula": "PaCm2O6", "space_group": "Immm", "share_of_atoms": 0.6, "formation_energy_eV_per_atom": -3.615, "structure_is_by_analogy": true}, {"formula": "CmO2", "space_group": "Fm-3m", "share_of_atoms": 0.4, "formation_energy_eV_per_atom": -3.026}], "energy_above_that_mixture_meV_per_atom": 11}, "notes_on_the_results": {"notes": ["Through its 8 O, Pa shares edges with 4 Pa and 8 Cm. Through its 8 O, Cm1 shares edges with 12 Cm. Through its 8 O, Cm2 shares edges with 4 Pa and 8 Cm.", "The formation energy is relative to tetragonal Pa, antiferromagnetic distorted double hcp Cm and O₂ molecules.", "The crystal lies 12 meV per atom above another structure of this formula, one built by analogy in space group C2/m. That structure has a formation energy of −3.380 eV per atom and 13.3 Å³ per atom, and is listed with 30 atoms in its primitive cell. On its own mesh of k-points, that structure's gap is zero in r²SCAN (a full calculation may find another magnetic order, and a gap that differs by about 1 eV).", "The relaxed crystal is itself among the listed phases, one built by analogy with a form of Ce₄ThO₁₀.", "Protactinium and curium have no stable isotopes, so this crystal is radioactive.", "The magnetic order is undecided, since the lowest states are too close to rank with confidence.", "r²SCAN puts the filled 5f levels of protactinium and curium too high and the empty ones too low, which can close a gap, and then makes its magnetic order unreliable. Such salts are usually insulators, so the real crystal may well have a gap."]}, "run_times": {"relaxation_and_ground_state": ["r²SCAN single point, 8 runs (15 atoms, spin-polarised): from 12 s (49 k-points) to 35 s (128 k-points, light settings) on 4 vCPUs (AMD EPYC), summing to 3.4 min.", "r²SCAN single point, 18 runs (spin-polarised): from 14 s (30 atoms, 64 k-points, light settings) to 14 min (60 atoms, 150 k-points) on 16 vCPUs, summing to 27 min.", "r²SCAN relaxation, 3 runs (spin-polarised): from 48 s (15 atoms, 200 k-points, 6 steps) to 7.9 min (60 atoms, 60 k-points, 8 steps) on 16 vCPUs, summing to 10 min.", "r²SCAN single point with band energies, 3 runs (15 atoms, 484 k-points, spin-polarised): from 33 s (bands at 22 k-points) to 76 s (bands at 11 k-points) on 16 vCPUs, summing to 2.4 min.", "r²SCAN single point with density of states (15 atoms, 144 k-points, 1,152-point k-mesh for the density of states, spin-polarised): 53 s on 16 vCPUs (Intel Xeon).", "r²SCAN+SOC single point with density of states (15 atoms, 144 k-points, 1,152-point k-mesh for the density of states): 2.5 min on 16 vCPUs (AMD EPYC).", "Together these used 12 vCPU-hours."]}}